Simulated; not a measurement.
{"formula": "C11H17N3O3", "space_group": "Pc", "property": "spin–orbit splittings at the band edges", "method": {"name": "r²SCAN with spin–orbit coupling", "program": "dft", "known_error": "In our tests on 11 semiconductors with no atom heavier than tellurium, r²SCAN's split-off energies were typically 5% under the measured ones (in Carrier and Wei, arXiv:cond-mat/0403409), while its gaps are usually too narrow, and its spin splittings have had only one test against measurement (Sakano et al., arXiv:1205.3005)."}, "notes": ["The bands, and so the gap, were made self-consistent with spin–orbit coupling, with no atom moved.", "Coordinates of k are in the reciprocal axes of the conventional cell.", "The remaining notes are on the crystal's structure and ground state.", "In a crystal of molecules, the gap in r²SCAN+rVV10 was typically 35 to 45% narrower than by G₀W₀ in our tests."], "caution": "The crystal's structure or ground state is in some doubt; see the notes after the results.", "values": {"r²SCAN_gap_without_the_coupling_eV": 3.41, "r²SCAN_gap_with_the_coupling_eV": 3.41, "valence_top_at": "zone-boundary point k = (0.5, 0.5, 0)", "conduction_bottom_at": "Γ", "valence_spin_splitting_meV": 0, "valence_spin_splitting_coefficient_α_eV_Å": "under 0.05", "conduction_spin_splitting_meV": 0, "conduction_spin_splitting_coefficient_α_eV_Å": "under 0.05"}, "structure": {"cell": {"a": 3.859, "b": 8.301, "c": 17.117, "beta": 100.37}, "sites": [["C", "2a", 0, 0.0045, 0], ["C", "2a", 0.0746, 0.1719, 0.9868], ["C", "2a", 0.0624, 0.1151, 0.4434], ["C", "2a", 0.2783, 0.3744, 0.8995], ["C", "2a", 0.2744, 0.0949, 0.8627], ["C", "2a", 0.2784, 0.1881, 0.3235], ["C", "2a", 0.4752, 0.4729, 0.1999], ["C", "2a", 0.5689, 0.442, 0.628], ["C", "2a", 0.676, 0.2686, 0.6472], ["C", "2a", 0.8221, 0.0723, 0.1332], ["C", "2a", 0.8695, 0.9567, 0.0693], ["H", "2a", 0.0343, 0.2402, 0.2915], ["H", "2a", 0.2167, 0.4486, 0.9473], ["H", "2a", 0.1139, 0.4092, 0.8435], ["H", "2a", 0.2788, 0.4594, 0.725], ["H", "2a", 0.4357, 0.2827, 0.3566], ["H", "2a", 0.3439, 0.4443, 0.5789], ["H", "2a", 0.3681, 0.3537, 0.1835], ["H", "2a", 0.422, 0.1311, 0.282], ["H", "2a", 0.455, 0.2013, 0.6626], ["H", "2a", 0.5539, 0.389, 0.8946], ["H", "2a", 0.6312, 0.165, 0.1096], ["H", "2a", 0.7055, 0.4594, 0.247], ["H", "2a", 0.7422, 0.0108, 0.1832], ["H", "2a", 0.7809, 0.5067, 0.6067], ["H", "2a", 0.8358, 0.2698, 0.5332], ["H", "2a", 0.8886, 0.2615, 0.6991], ["H", "2a", 1.067, 0.1369, 0.1534], ["O", "2a", 0.0029, 0.2618, 0.4481], ["O", "2a", 0.0302, 0.2837, 0.0311], ["O", "2a", 0.3941, 0.1342, 0.8038], ["N", "2a", 0.2072, 0.2068, 0.9172], ["N", "2a", 0.2026, 0.0641, 0.3783], ["N", "2a", 0.7918, 0.196, 0.5788]], "relaxed_in": "r²SCAN+rVV10", "starting_structure": "a measured one from the Crystallography Open Database"}, "ground_state": {"method": "r²SCAN+rVV10", "program": "dft", "energy_above_hull_meV_per_atom": 124, "magnetic_order": "none"}, "notes_on_the_results": {"notes": ["Without the coupling, neither edge is a threefold level that lies clear of the other bands, so no split-off energy is given.", "Spins at the valence edge: the band's two branches lie within 1 meV of each other. Near the zone-boundary point k = (0.5, 0.5, 0) they have no splitting that is linear in k, or one with a coefficient under 0.05 eV Å.", "Spins at the conduction edge: the band's two branches lie within 1 meV of each other. Near Γ they have no splitting that is linear in k, or one with a coefficient under 0.05 eV Å.", "The remaining notes are on the crystal's structure and ground state.", "Its volume ends 9% smaller and its cell's a ends 6% shorter than in the measured structure from which it began. The calculation leaves out thermal and zero-point expansion."]}, "run_times": {"this_property": ["r²SCAN single point, 2 runs (68 atoms): 14 s (16 k-points) and 15 s (80 k-points) on 16 vCPUs.", "r²SCAN single point with band energies, 2 runs (68 atoms, 16 k-points): 9 s (bands at 12 k-points) and 17 s (bands at 37 k-points) on 16 vCPUs (AMD EPYC).", "r²SCAN+SOC single point with band energies (68 atoms, 16 k-points, with a search for the band edges over many further k-points): 91 s on 16 vCPUs (AMD EPYC).", "Together these used 39 vCPU-minutes."]}}